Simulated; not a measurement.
{"material": "amorphous Ba₂Y₂O₅ on InP", "family": "amorphous insulators on silicon, germanium and other cubic channels", "design": {"channel": "InP", "host": "Y", "guest": "Ba", "share": 0.5, "nitrogen": 0}, "what": "one cell of amorphous Ba₂Y₂O₅", "formula": "Ba20Y20O50", "method": "Quenched from the melt with the learned potential PET-MAD, which also gave the vibrations, and relaxed with its cell in r²SCAN (our DFT code). The gap with vibrations is from one snapshot, so its difference from the gap at rest is noisy. A gap is at Γ. It passes over one filled level for every 20 anions, and up to as many empty ones that are spread over fewer than ten atoms. The optical permittivity is from r²SCAN in VASP.", "check_against_measurements": {"summary": "This method failed its check, against internal photoemission from one group on 12 channels and photoemission from seven groups on silicon. Between channels, a change in the insulator's conduction edge over the channel's valence edge was 0.68 eV off (root mean square), where 0.5 was allowed and predicting no change gives 0.70. A change of insulator was 0.69 eV off for electrons, against 0.64, and 0.87 for holes, against 0.92. Without silica, both were about twice as far off as predicting no change. Against internal photoemission, the conduction edges of insulators other than silica lay 0.5 eV too low on silicon, on average, and 0.5 eV too high on germanium. Barriers for holes were 0.7 eV too high on average, and Al₂O₃'s and HfO₂'s on silicon 0.9 to 2.3 eV too high. Nine of the alloy channels weren't compared, SiGe among them. The channel's gap, which the barrier for electrons subtracts, is unchecked, as are the density, the permittivity and the bonds.", "properties": {}}, "caveats": ["By our own rule, a cell is partly crystallised if its cations' strongest Bragg peak is over half a perfect crystal's. Glassy ones have 0.15 to 0.4 of it, and some lie between.", "The hybrid's gaps of these glasses can miss those of real films by about 2 eV either way. Silica's is 9.9 eV against a measured 8.9 (Afanas'ev and Stesmans, 2000)."], "quench_ps": 13.8, "partly_crystallised": false, "density_g_cm3": 4.887, "optical_permittivity_zz": 3.464, "gap_ev": {"r2scan": 2.892, "hse06": 3.745, "dielectric_dependent_pbe0": 4.78, "dielectric_dependent_pbe0_with_vibrations": 4.641}, "cations": {"Ba": {"anions_around": 5.4, "median_bond_angstrom": 2.704}, "Y": {"anions_around": 5.4, "median_bond_angstrom": 2.255}}, "largest_force_left_ev_angstrom": 0.039, "structure_from_learned_potential": {"lattice_angstrom": [[12.407, 0.0, 0.0], [0.0, 12.407, 0.0], [0.0, 0.0, 12.407]], "sites_fractional": [["Y", 0.2403, 0.3738, 0.8975], ["Ba", 0.136, 0.7474, 0.2916], ["Ba", 0.2803, 0.8761, 0.6499], ["O", 0.0914, 0.5415, 0.206], ["O", 0.0675, 0.1033, 0.4687], ["O", 0.4126, 0.9786, 0.0311], ["O", 0.9542, 0.3375, 0.2813], ["O", 0.5954, 0.2172, 0.0584], ["Ba", 0.0282, 0.2516, 0.1141], ["O", 0.1652, 0.7022, 0.7193], ["Y", 0.7502, 0.8307, 0.4633], ["O", 0.8675, 0.6726, 0.1133], ["O", 0.8407, 0.5653, 0.3857], ["O", 0.5712, 0.0336, 0.3638], ["Ba", 0.4184, 0.6843, 0.3689], ["O", 0.4781, 0.5932, 0.6931], ["O", 0.0556, 0.3611, 0.4746], ["O", 0.3628, 0.0496, 0.5572], ["O", 0.8351, 0.1428, 0.2968], ["Ba", 0.2419, 0.386, 0.3779], ["O", 0.7371, 0.4579, 0.6325], ["O", 0.6774, 0.9465, 0.0239], ["Ba", 0.5558, 0.9166, 0.1959], ["Y", 0.6909, 0.287, 0.6244], ["Ba", 0.7573, 0.0326, 0.6912], ["O", 0.4368, 0.8143, 0.5284], ["O", 0.7294, 0.8247, 0.2872], ["Ba", 0.3775, 0.1795, 0.0933], ["O", 0.6156, 0.581, 0.2169], ["Ba", 0.6214, 0.4873, 0.417], ["O", 0.8241, 0.9883, 0.4814], ["Y", 0.8175, 0.6089, 0.5861], ["O", 0.1249, 0.6016, 0.4302], ["Ba", 0.4457, 0.1496, 0.7284], ["O", 0.5939, 0.0409, 0.8282], ["O", 0.2126, 0.3386, 0.073], ["Ba", 0.5324, 0.3428, 0.9167], ["O", 0.4529, 0.8277, 0.7756], ["O", 0.8494, 0.1482, 0.0398], ["Y", 0.6215, 0.5199, 0.7522], ["O", 0.6615, 0.6785, 0.5004], ["Ba", 0.1229, 0.2669, 0.6376], ["O", 0.4122, 0.4865, 0.4529], ["O", 0.6537, 0.2914, 0.4239], ["O", 0.9772, 0.5698, 0.646], ["Ba", 0.342, 0.6509, 0.8391], ["Y", 0.9979, 0.4892, 0.361], ["O", 0.35, 0.2448, 0.8818], ["O", 0.3176, 0.2038, 0.2926], ["O", 0.1548, 0.5663, 0.9686], ["Y", 0.9941, 0.9436, 0.4531], ["Y", 0.7171, 0.1227, 0.4226], ["O", 0.9067, 0.7697, 0.5239], ["Ba", 0.3063, 0.8184, 0.0811], ["Y", 0.526, 0.9081, 0.9193], ["Y", 0.9822, 0.5526, 0.0558], ["O", 0.0226, 0.9168, 0.287], ["Y", 0.5099, 0.5907, 0.0727], ["O", 0.8315, 0.2077, 0.5522], ["Y", 0.7674, 0.6593, 0.2512], ["O", 0.3292, 0.8577, 0.267], ["O", 0.3003, 0.3074, 0.5626], ["Y", 0.5128, 0.9755, 0.5154], ["Ba", 0.4543, 0.2306, 0.4394], ["Y", 0.2424, 0.5094, 0.1082], ["O", 0.9052, 0.4001, 0.0548], ["Ba", 0.7628, 0.3023, 0.1808], ["O", 0.7184, 0.2377, 0.7998], ["Ba", 0.2452, 0.0291, 0.3741], ["Ba", 0.8737, 0.3681, 0.8579], ["Y", 0.951, 0.2254, 0.4206], ["O", 0.4971, 0.7519, 0.0178], ["Ba", 0.8578, 0.9757, 0.1728], ["O", 0.1387, 0.8483, 0.4963], ["O", 0.3853, 0.483, 0.9888], ["O", 0.0761, 0.3666, 0.8224], ["O", 0.6475, 0.8927, 0.5948], ["O", 0.9299, 0.5788, 0.8884], ["Y", 0.0793, 0.5558, 0.7912], ["O", 0.2612, 0.4802, 0.7527], ["O", 0.5279, 0.3629, 0.6882], ["O", 0.7087, 0.6696, 0.7259], ["Y", 0.5568, 0.7493, 0.6451], ["Y", 0.6964, 0.1171, 0.9599], ["Ba", 0.7687, 0.7011, 0.9266], ["O", 0.3566, 0.6247, 0.1744], ["Y", 0.3829, 0.4491, 0.626], ["O", 0.6266, 0.5357, 0.93], ["O", 0.604, 0.126, 0.5815], ["Y", 0.073, 0.6956, 0.5661]]}, "structure_after_r2scan": {"lattice_angstrom": [[12.496, -0.229, -0.62], [-0.229, 12.978, 0.054], [-0.62, 0.054, 11.192]], "sites_fractional": [["Y", 0.2486, 0.3863, 0.94], ["Ba", 0.0508, 0.7683, 0.2531], ["Ba", 0.2867, 0.922, 0.7111], ["O", 0.1394, 0.5665, 0.2556], ["O", 0.0611, 0.177, 0.4584], ["O", 0.368, 0.9365, 0.9368], ["O", 0.9861, 0.3927, 0.2898], ["O", 0.587, 0.2168, 0.064], ["Ba", 0.9778, 0.2067, 0.1243], ["O", 0.1801, 0.7311, 0.772], ["Y", 0.763, 0.8492, 0.4638], ["O", 0.9073, 0.62, 0.1723], ["O", 0.8683, 0.5419, 0.4295], ["O", 0.611, 0.0068, 0.347], ["Ba", 0.3209, 0.6988, 0.3959], ["O", 0.4774, 0.5874, 0.6053], ["O", 0.085, 0.3939, 0.522], ["O", 0.3774, 0.0305, 0.543], ["O", 0.8417, 0.1935, 0.2904], ["Ba", 0.1905, 0.3021, 0.3388], ["O", 0.7513, 0.4569, 0.6624], ["O", 0.6291, 0.9617, 0.0467], ["Ba", 0.5493, 0.8393, 0.2195], ["Y", 0.6819, 0.2995, 0.6081], ["Ba", 0.7684, 0.0528, 0.7086], ["O", 0.4904, 0.8167, 0.4412], ["O", 0.7621, 0.8064, 0.2707], ["Ba", 0.3891, 0.1113, 0.0573], ["O", 0.6543, 0.554, 0.1999], ["Ba", 0.5586, 0.51, 0.3931], ["O", 0.8296, 0.0092, 0.4786], ["Y", 0.8278, 0.6109, 0.5992], ["O", 0.1226, 0.6929, 0.4572], ["Ba", 0.4496, 0.1641, 0.7005], ["O", 0.5766, 0.0318, 0.8059], ["O", 0.1652, 0.3799, 0.1114], ["Ba", 0.51, 0.3414, 0.9113], ["O", 0.4591, 0.8101, 0.7208], ["O", 0.842, 0.0979, 0.9893], ["Y", 0.6106, 0.518, 0.7289], ["O", 0.6893, 0.6759, 0.4663], ["Ba", 0.1589, 0.2656, 0.6743], ["O", 0.3529, 0.4508, 0.3754], ["O", 0.6484, 0.3072, 0.398], ["O", 0.0014, 0.5979, 0.6504], ["Ba", 0.3634, 0.6427, 0.7979], ["Y", 0.0425, 0.5319, 0.4255], ["O", 0.3197, 0.2379, 0.8884], ["O", 0.3052, 0.147, 0.2476], ["O", 0.2245, 0.5691, 0.9802], ["Y", 0.9991, 0.0207, 0.4629], ["Y", 0.7215, 0.1377, 0.4084], ["O", 0.894, 0.7745, 0.5542], ["Ba", 0.282, 0.77, 0.0364], ["Y", 0.5236, 0.8891, 0.8969], ["Y", 0.0101, 0.4851, 0.1208], ["O", 0.0141, 0.9661, 0.2892], ["Y", 0.5152, 0.5816, 0.0726], ["O", 0.8328, 0.2264, 0.5696], ["Y", 0.7858, 0.6394, 0.295], ["O", 0.2461, 0.8294, 0.2364], ["O", 0.3163, 0.2743, 0.5475], ["Y", 0.5317, 0.9728, 0.5115], ["Ba", 0.451, 0.2263, 0.3896], ["Y", 0.2837, 0.5095, 0.1828], ["O", 0.8858, 0.3632, 0.0505], ["Ba", 0.7301, 0.351, 0.1836], ["O", 0.685, 0.2387, 0.799], ["Ba", 0.236, 0.9943, 0.3538], ["Ba", 0.8861, 0.3617, 0.8316], ["Y", 0.9413, 0.294, 0.4395], ["O", 0.4926, 0.7351, 0.993], ["Ba", 0.8127, 0.9834, 0.181], ["O", 0.1087, 0.9264, 0.5744], ["O", 0.405, 0.4446, 0.0587], ["O", 0.0925, 0.3923, 0.831], ["O", 0.6677, 0.8919, 0.6084], ["O", 0.9569, 0.5566, 0.9269], ["Y", 0.0919, 0.5653, 0.8247], ["O", 0.3114, 0.4514, 0.7578], ["O", 0.5259, 0.3728, 0.6395], ["O", 0.7031, 0.6616, 0.7293], ["Y", 0.5731, 0.743, 0.6073], ["Y", 0.6707, 0.1185, 0.9536], ["Ba", 0.789, 0.6383, 0.9638], ["O", 0.4116, 0.6341, 0.2097], ["Y", 0.3667, 0.4314, 0.5827], ["O", 0.605, 0.5216, 0.9205], ["O", 0.6078, 0.1355, 0.5557], ["Y", 0.0644, 0.7581, 0.6092]]}, "run_times": ["r²SCAN and HSE06 on the channel's crystal in our DFT code (8 atoms): 28 s on 16 vCPUs (AMD EPYC).", "melt, quench and vibrations of the glass with PET-MAD, 6 runs (90 atoms): 1,698 to 1,797 s each on 4 vCPUs (AMD EPYC).", "r²SCAN relaxation of the glass in our DFT code, 6 runs (90 atoms): 256 to 792 s each on 16 vCPUs (AMD EPYC, Intel Xeon).", "levels of the glass in our DFT code, once with HSE06 and twice with dielectric-dependent PBE0, 6 runs (90 atoms): 210 to 489 s each on 16 vCPUs (AMD EPYC).", "melt and quench of the insulator on the channel with PET-MAD, 10 runs (226 atoms): 480 to 1,167 s each on 16 vCPUs (AMD EPYC, Intel Xeon).", "r²SCAN relaxation of the stack in our DFT code, 10 runs (226 atoms): 223 to 738 s each on 16 vCPUs (AMD EPYC, Intel Xeon)."]}